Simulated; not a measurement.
{"molecule": "PhCOOH", "what": "The cross section and rate for the ionisation of benzoic acid by electrons, with its polarisability, in the gas", "formula": "C7H6O2", "smiles": "OC(=O)c1ccccc1", "about": "Each species is calculated as one molecule in vacuum, in its lowest form found. Molecules are chosen to fill series, and some have never been made.", "series": ["The ions of the benzenes PhX, in the gas", "The ions of the acids RCOOH, in the gas"], "method": {"structure": "The lowest form found of the neutral, a singlet, from starts that the learned potential OrbMol-v2 proposed. It was relaxed in ωB97X-D3(BJ), in PySCF.", "cross_section": "The binary-encounter-Bethe (BEB) model of Kim and Rudd (Phys. Rev. A 50, 3954), a formula with no fitted constant, on the binding and kinetic energies of Hartree–Fock orbitals from PySCF 2.15.1. Those are in def2-TZVP. The level with the largest share (98%) of the orbital that ωB97X-D3(BJ)'s ion lacks is moved to ωB97M-V's vertical ionisation energy, as is any that lies above that, and the others keep Hartree–Fock's energies, which are often too deep. The rates depend strongly on those levels, so they're rougher than the peak. It's the total over all the ions that a collision gives, but leaves out excitation followed by autoionisation. Orbitals of like energies are listed together.", "on_G₀W₀'s_levels": "The same sum, on ωB97X-D3(BJ)'s orbitals in that basis, with their binding energies from PySCF's G₀W₀ (density-fitted, by analytic continuation), and with no level moved. Each estimates a band of the photoelectron spectrum, without spin–orbit coupling, though beyond about 20 eV a real band often breaks up into satellites. Levels that DFT puts deeper than 40 eV only keep DFT's energies, and are marked so. A level's make-up is Löwdin's, in the free atoms' orbitals.", "dipole_and_polarisability": "ωB97M-V without its VV10 term, in PySCF, with all electrons in x2c-TZVPPall and diffuse functions. The polarisability is the electronic part alone, from the dipole in small static fields."}, "checks_against_measurements": ["On 13 measured peak cross sections of main-group molecules (etchants, CO2 and halides of Si, Ga, Ge and Sn), BEB on Hartree–Fock's levels is off by a mean of 1.54 Å² (20.6%), and it misses the limits that were set beforehand (20% in values, 50% in their differences, and 85% of those with the right sign). Its mean signed error is -9.8%, and its largest is 3.71 Å². Its differences between related molecules are 38% off, and 10 of the 11 that are clearly not zero have the right sign. On those 13, BEB on G₀W₀'s levels is off by 22.7%, and misses the limits too. On 7 more (alcohols, oxides of nitrogen and C2H2), which are too few to judge, the two are off by 12.5% and 20.6%, or 16.1% and 19.5% with a rough value for SiMe4.", "The rates, and the cross sections away from the peak, aren't checked.", "On 240 measured photoelectron bands up to 20 eV, of 50 small closed-shell molecules with no metal (matched in order), G₀W₀ is off by a mean of 0.24 eV (1.6%) and at most 1.0 eV, which passes the limit of 3% that was set beforehand. On 58 measured first bands of closed shells, many with heavy atoms, G₀W₀ is off by a mean of 0.15 eV (1.3%) and at most 0.5 eV, which passes the limit of 3% that was set beforehand. Radicals' aren't checked.", "On 16 measured polarisabilities (of hydrides, halides, three metallocenes and OsO4), ωB97M-V is off by a mean of 0.31 Å³ (3.6%), which passes the limit of 6% that was set beforehand, as do its trends. Its mean signed error is -2.2%, and its largest is 0.93 Å³. Its differences between related molecules are 11% off, and 23 of the 23 that are clearly not zero have the right sign."], "vertical_ionisation_energy_eV": {"ωB97M-V": 9.55, "PBE0-D3(BJ)": 9.49, "r²SCAN-D4": 9.36, "B2GP-PLYP-D3(BJ)": 9.62, "CCSD(T)": 9.69}, "Hartree–Fock_orbitals_[binding_eV,kinetic_eV,electrons]": [[9.5, 28.2, 2, "moved to the ionisation energy"], [9.7, 30.4, 2], [12.4, 63.2, 2], [13.2, 55.7, 2], [13.8, 38.1, 2], [14.1, 30.0, 2], [14.3, 41.9, 2], [15.9, 50.2, 2], [16.4, 34.6, 2], [17.2, 46.2, 4], [17.4, 40.0, 2], [18.4, 40.5, 2], [19.2, 60.7, 2], [19.9, 36.4, 2], [21.8, 46.4, 2], [22.9, 39.4, 2], [24.4, 46.4, 2], [28.3, 42.9, 4], [31.8, 39.7, 2], [37.0, 76.6, 2], [39.9, 67.8, 2], [306.7, 435.9, 14], [560.0, 794.4, 4]], "BEB_cross_section_Å²": {"10 eV": 0.118, "12 eV": 0.75, "15 eV": 1.97, "20 eV": 4.82, "30 eV": 9.84, "50 eV": 14.6, "70 eV": 15.9, "100 eV": 15.9, "200 eV": 13.0, "500 eV": 7.87, "1000 eV": 4.83}, "its_peak": {"eV": 82, "Å²": 16.1}, "BEB_rate_coefficient_for_Maxwellian_electrons_m³_per_s": {"kT = 2 eV": {"value": 3.7e-16, "with_the_methods'_highest_and_lowest_ionisation_energies": [3.5e-16, 3.9e-16]}, "kT = 3 eV": {"value": 2.9e-15, "with_the_methods'_highest_and_lowest_ionisation_energies": [2.8e-15, 3e-15]}, "kT = 5 eV": {"value": 1.8e-14, "with_the_methods'_highest_and_lowest_ionisation_energies": [1.8e-14, 1.9e-14]}, "kT = 10 eV": {"value": 1e-13, "with_the_methods'_highest_and_lowest_ionisation_energies": [9.9e-14, 1e-13]}}, "on_G₀W₀'s_levels": {"G₀W₀_levels_[binding_eV,kinetic_eV,electrons,make-up]": [[9.6, 31.8, 4, "94% C 2p"], [10.8, 65.8, 2, "86% O 2p"], [12.0, 63.0, 2, "93% O 2p"], [12.6, 39.1, 2, "68% C 2p, 28% H 1s"], [12.9, 29.1, 2, "86% C 2p"], [13.0, 42.5, 2, "67% C 2p, 22% H 1s"], [14.3, 56.4, 2, "52% O 2p, 29% C 2p"], [14.9, 34.0, 2, "70% C 2p, 24% H 1s"], [15.3, 44.9, 2, "63% C 2p"], [15.6, 39.6, 2, "68% C 2p"], [15.6, 43.8, 2, "53% O 2p, 44% C 2p"], [16.4, 48.6, 2, "35% O 2p, 33% C 2p"], [17.0, 56.2, 2, "41% O 2p, 23% C 2p"], [17.9, 34.4, 2, "57% C 2p"], [19.5, 46.0, 2, "40% C 2p, 21% C 2s"], [20.1, 40.2, 2, "51% C 2p, 29% C 2s"], [21.6, 47.3, 2, "36% C 2p, 28% C 2s"], [24.2, 43.7, 4, "57% C 2s, 30% C 2p"], [26.9, 40.3, 2, "71% C 2s"], [31.5, 77.7, 2, "63% O 2s, 25% C 2p"], [34.2, 68.0, 2, "57% O 2s, 21% C 2s"], [280.6, 435.4, 14, "99% C 1s", "DFT's"], [523.5, 793.8, 4, "100% O 1s", "DFT's"]], "BEB_cross_section_Å²": {"10 eV": 0.108, "12 eV": 0.788, "15 eV": 2.45, "20 eV": 6.14, "30 eV": 12.0, "50 eV": 17.1, "70 eV": 18.4, "100 eV": 18.2, "200 eV": 14.8, "500 eV": 8.85, "1000 eV": 5.41}, "its_peak": {"eV": 79, "Å²": 18.5}, "BEB_rate_coefficient_for_Maxwellian_electrons_m³_per_s": {"kT = 2 eV": 4.3e-16, "kT = 3 eV": 3.5e-15, "kT = 5 eV": 2.3e-14, "kT = 10 eV": 1.2e-13}, "agreement": "Its first level, at 9.59 eV, is within 1% of ωB97M-V's vertical ionisation energy. Its peak is 15% above that on Hartree–Fock's levels, and its rate at kT = 3 eV is 22% above theirs."}, "in_ωB97M-V": {"dipole_moment_D": 2.05, "mean_polarisability_Å³": 13.3}, "atoms_in_ωB97X-D3(BJ)_Å": "O 0.000 0.000 0.000; C -0.372 -0.933 0.909; O 0.436 -1.606 1.503; C -1.853 -1.026 1.082; C -2.349 -1.963 1.996; C -3.724 -2.084 2.191; C -4.604 -1.271 1.472; C -4.110 -0.337 0.558; C -2.736 -0.211 0.362; H 0.969 -0.028 -0.031; H -1.642 -2.588 2.546; H -4.111 -2.816 2.905; H -5.683 -1.367 1.625; H -4.801 0.297 -0.004; H -2.342 0.518 -0.348", "run_times": ["ωB97X-D3(BJ) relaxations of a neutral species, with its vibrations, and its single points in four functionals and with spin–orbit coupling, and its ions at that structure, its Hartree–Fock orbitals and its dipole in small fields, in PySCF (15 atoms): 500 s on 8 vCPUs (AMD EPYC).", "ωB97X-D3(BJ) single points of a neutral and its cation, with the neutral's Hartree–Fock orbitals and G0W0 levels, in PySCF (15 atoms): 76 s on 8 vCPUs (Intel Xeon)."]}